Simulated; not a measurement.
{"material": "amorphous SiO₂/largely crystalline HfO₂ with an oxide layer of 50% P and 50% Yb, at 3.6×10¹⁴ cations/cm²", "family": "thinner and thicker dipole layers between amorphous silica and largely crystalline hafnia", "design": {"dopant": "P", "codopant": "Yb", "share": 50, "cations": 4}, "added_cations_1e14_per_cm2": {"P": 1.81, "Yb": 1.81}, "method": "Learned potentials made this structure. NEP89 quenched the two films, and PET-MAD relaxed them, and then, with every mass set to 25 u, melted the middle of the stack at 5000 K, held it at 3200 K for 4.5 ps, cooled it to 1400 K in 9 ps and then to 100 K, and relaxed it. r²SCAN in VASP at 420 eV (PAW, Γ point, dipole correction) then relaxed it for up to 12 steps, towards 0.12 eV/Å. Atoms tagged 0 stayed where the potentials put them, and those tagged 2 moved as one body. A threshold shift is the vacuum step of a blank, which is the same stack with a layer of HfO₂, less this stack's. The learned potential is poor for open 4f shells, so it melted Lu in place of Yb, and only the DFT relaxation tells the two apart. There Yb is trivalent, with its 4f electrons held in the core, so their levels are left out of the gap. In trials with P alone, at eight cations a cell, no chain of bonds joined the silica to the hafnia in 3 of 16 cells. The shift of such a cell is that of two separate faces with the oxide between them, and not of a bonded gate stack. Our DFT code has no PAW file of Eu, Gd or Yb with 4f in the core, so VASP calculated these cells. The undoped ones are our DFT code's. The blank's layer has as many cations as this one. What HSE06 adds to the blank is taken from a blank with eight. No cell was tested for whether bonds still join the silica to the hafnia.", "check_against_measurements": "At this dose the method failed its check. With La, Al and Y, mean shifts from the blank were 0.165 V off, where predicting no shift gives 0.166, though the three came out in the measured order. From the stack with no layer, which wasn't the check's zero, they were 0.05 V off. The measured values were interpolated or scaled from other doses, and the other elements and quantities are unchecked at this one. No measured shift was compared for P. No measured shift was compared for Yb.", "limits": "There is no silicon channel, gate metal or fixed charge, and the layer was put at the interface by hand. The potentials have no explicit long-range electrostatics. PET-MAD's energies favour large dipoles more than r²SCAN's do, so it probably exaggerates differences between layers. The slab's free faces can set its gap. The melt's height is fixed by an assumed volume for each oxide, which the added thickness mostly repeats.", "note": "This is one small glass. Its step scatters from glass to glass by 0.6 to 1.2 V, depending on the layer, so only the mean of many is a prediction. A state's shares are of its weight inside VASP's PAW spheres, and another division would give other shares.", "zero_of_the_shifts": "The blank only adds HfO₂ to HfO₂, which should shift nothing, yet its vacuum step lies 0.21 ± 0.05 V from that of the stack with no layer, for an unknown cause. So the zero of these shifts is unsure by about that much, and those from the blank were mostly more negative than the measured ones. This layer's mean shift is negative from the blank and positive from the stack with no layer, so the calculation doesn't show which way it moves a threshold.", "threshold_shift_of_all_cells_V": {"mean": -0.205, "standard_error": 0.078, "cells": 126, "mean_from_the_stack_with_no_layer": 0.014}, "r2SCAN": {"vacuum_step_hafnia_less_silica_eV": -1.581, "slab_gap_eV": 4.087, "highest_filled_state_shares": {"O": 0.95, "Si": 0.0, "Hf": 0.05, "Yb": 0.0, "P": 0.0}, "lowest_empty_state_shares": {"O": 0.13, "Si": 0.01, "Hf": 0.84, "Yb": 0.02, "P": 0.0}, "threshold_shift_V": -0.262, "largest_force_left_eV_per_angstrom": 0.104, "dopants": {"P": {"effective_coordination_number": 3.94, "oxygen_bond_angstrom": 1.536, "share_of_its_oxygens_on_Si": 0.0, "share_of_its_oxygens_on_Hf": 0.75}, "Yb": {"effective_coordination_number": 5.06, "oxygen_bond_angstrom": 2.198, "share_of_its_oxygens_on_Si": 0.6, "share_of_its_oxygens_on_Hf": 0.5}}, "Si_O_Si_bridges": 42, "oxygens_on_one_Si": 12, "O_O_bonds": 0}, "structure_from_the_learned_potentials": {"cell_angstrom": [10.5, 10.5, 28.0], "elements": "O Si O Si O O O Si Si Si Si O O O O O O O Si O O O O O O O O Si Si O O O Si Si Si Si O O O O O Si O Si Si O O Si O O O Si Si Si O O Si O O O O O O O O O O Si Si O O Si O O O Hf Hf O O O O Hf Hf O O Hf O O O Hf Hf O Hf O O O O O O Hf Hf Hf O Hf Hf O O O O O O O O O Hf Hf Hf O O O O Hf Hf O O O Hf O O Hf O Hf Hf O Hf O O O O Hf O O O O O Yb O Yb O O O O P O P O", "tags": "000111001000100001110011001000101100001100001110000111111100111110111110122111221122221221111121112222111211111111122221222222111121212122122222111111111111", "positions_angstrom": [[5.39, 8.342, 5.71], [2.246, 3.444, 5.793], [2.34, 6.485, 7.777], [2.419, 8.996, 11.335], [8.775, 4.835, 10.534], [6.231, 9.404, 12.705], [1.194, 2.421, 5.076], [0.856, 8.887, 6.292], [7.357, 4.243, 9.933], [4.861, 2.137, 6.408], [2.404, 6.354, 6.148], [0.125, 1.775, 7.401], [9.724, 9.206, 10.13], [1.341, 10.381, 5.854], [5.27, 7.155, 8.025], [6.27, 3.005, 6.42], [5.158, 4.375, 8.268], [1.475, 1.811, 9.609], [1.47, 1.296, 11.134], [5.101, 5.05, 14.568], [3.773, 2.955, 5.501], [7.704, 4.504, 8.304], [7.527, 0.118, 10.309], [6.81, 7.401, 14.709], [3.962, 6.274, 5.78], [1.108, 8.76, 7.889], [2.476, 8.104, 9.972], [6.443, 4.4, 7.273], [5.823, 9.786, 6.323], [7.312, 9.922, 5.734], [5.405, 6.886, 12.651], [1.628, 7.661, 5.553], [5.457, 6.624, 14.246], [4.788, 3.896, 11.57], [0.986, 2.712, 8.381], [5.941, 8.342, 8.881], [6.418, 5.698, 6.28], [5.719, 9.681, 7.952], [2.57, 0.103, 11.12], [0.982, 8.701, 12.021], [4.353, 1.982, 7.959], [0.433, 1.247, 5.897], [5.031, 0.62, 5.85], [8.786, 10.09, 6.287], [10.132, 9.539, 11.663], [5.322, 8.402, 10.37], [3.644, 8.65, 12.312], [1.553, 7.498, 8.791], [9.752, 8.802, 6.024], [9.444, 0.815, 5.435], [1.853, 4.984, 5.458], [1.893, 4.142, 12.361], [10.371, 5.1, 10.076], [5.205, 8.35, 11.984], [1.848, 2.525, 12.117], [1.444, 4.417, 13.887], [5.441, 0.275, 16.132], [4.092, 3.081, 10.32], [0.121, 3.906, 9.028], [8.699, 10.322, 7.902], [7.55, 8.243, 9.04], [6.108, 4.753, 10.955], [3.462, 4.651, 12.174], [0.325, 6.546, 9.432], [0.072, 0.63, 11.671], [2.088, 3.343, 7.392], [0.845, 4.881, 11.365], [8.364, 9.651, 9.347], [5.038, 2.948, 9.051], [6.591, 2.697, 9.704], [4.131, 7.219, 15.108], [5.295, 6.881, 6.423], [3.499, 1.808, 18.578], [7.801, 0.584, 22.92], [7.473, 9.334, 21.107], [0.146, 5.868, 18.472], [5.366, 2.254, 18.786], [0.914, 7.56, 19.271], [10.242, 0.589, 22.869], [4.944, 9.341, 20.911], [1.483, 7.974, 15.037], [5.167, 5.948, 18.823], [1.11, 4.084, 21.396], [2.55, 4.083, 22.922], [4.991, 7.589, 22.869], [8.946, 5.834, 22.496], [4.162, 9.946, 16.719], [7.801, 4.084, 22.924], [2.223, 2.334, 21.108], [0.374, 3.803, 15.446], [9.847, 2.053, 18.776], [6.276, 0.548, 19.269], [7.772, 9.132, 14.257], [5.616, 1.759, 16.823], [2.551, 0.583, 22.922], [1.015, 9.2, 16.997], [9.732, 2.336, 14.528], [0.854, 0.66, 19.266], [7.473, 2.336, 21.108], [3.695, 5.834, 22.497], [3.696, 9.333, 22.496], [6.36, 4.086, 21.397], [9.539, 8.877, 15.353], [2.304, 3.158, 17.896], [10.448, 9.364, 18.847], [2.223, 9.334, 21.107], [5.832, 5.348, 16.975], [6.201, 7.674, 19.147], [3.356, 3.337, 15.965], [0.86, 3.99, 19.208], [0.52, 2.453, 17.074], [6.15, 4.135, 19.266], [1.549, 4.987, 16.818], [8.191, 2.775, 17.943], [7.768, 4.437, 17.033], [1.11, 0.584, 21.396], [8.947, 2.335, 22.497], [10.242, 4.09, 22.866], [10.196, 2.342, 20.912], [8.826, 8.295, 18.462], [7.801, 7.584, 22.921], [1.111, 7.585, 21.394], [8.946, 9.334, 22.496], [2.55, 7.583, 22.92], [10.195, 9.344, 20.91], [10.194, 5.843, 20.91], [7.238, 9.387, 18.456], [8.976, 9.128, 12.703], [8.899, 0.275, 18.625], [3.069, 8.407, 16.377], [2.223, 5.833, 21.107], [3.753, 5.289, 16.254], [6.36, 7.584, 21.396], [3.623, 7.0, 17.63], [6.36, 0.584, 21.395], [5.174, 0.651, 14.603], [7.473, 5.834, 21.11], [10.242, 7.59, 22.866], [9.248, 4.739, 15.768], [3.696, 2.334, 22.498], [4.945, 2.34, 20.913], [4.991, 4.088, 22.868], [4.992, 0.586, 22.868], [4.944, 5.843, 20.912], [7.822, 0.711, 14.088], [5.125, 2.775, 14.731], [3.714, 4.564, 18.286], [6.714, 1.009, 11.953], [6.758, 9.8, 16.466], [8.772, 5.426, 18.371], [8.07, 2.576, 12.605], [7.321, 3.012, 15.014], [8.285, 2.226, 14.073], [10.399, 6.983, 16.724], [0.272, 8.221, 15.952], [5.295, 2.714, 12.569]]}, "structure_after_r2SCAN": {"cell_angstrom": [10.5, 10.5, 28.0], "elements": "O Si O Si O O O Si Si Si Si O O O O O O O Si O O O O O O O O Si Si O O O Si Si Si Si O O O O O Si O Si Si O O Si O O O Si Si Si O O Si O O O O O O O O O O Si Si O O Si O O O Hf Hf O O O O Hf Hf O O Hf O O O Hf Hf O Hf O O O O O O Hf Hf Hf O Hf Hf O O O O O O O O O Hf Hf Hf O O O O Hf Hf O O O Hf O O Hf O Hf Hf O Hf O O O O Hf O O O O O Yb O Yb O O O O P O P O", "tags": "000111001000100001110011001000101100001100001110000111111100111110111110122111221122221221111121112222111211111111122221222222111121212122122222111111111111", "positions_angstrom": [[5.39, 8.342, 5.71], [2.246, 3.444, 5.793], [2.34, 6.485, 7.777], [2.502, 9.016, 11.308], [8.804, 4.859, 10.526], [6.332, 9.516, 12.688], [1.194, 2.421, 5.076], [0.856, 8.887, 6.292], [7.392, 4.272, 9.923], [4.861, 2.137, 6.408], [2.404, 6.354, 6.148], [0.125, 1.775, 7.401], [9.773, 9.242, 10.101], [1.341, 10.381, 5.854], [5.27, 7.155, 8.025], [6.27, 3.005, 6.42], [5.158, 4.375, 8.268], [1.545, 1.846, 9.592], [1.578, 1.337, 11.113], [5.292, 5.212, 14.537], [3.773, 2.955, 5.501], [7.704, 4.504, 8.304], [7.574, 0.144, 10.321], [7.004, 7.562, 14.688], [3.962, 6.274, 5.78], [1.108, 8.76, 7.889], [2.511, 8.092, 9.961], [6.443, 4.4, 7.273], [5.823, 9.786, 6.323], [7.312, 9.922, 5.734], [5.579, 6.997, 12.624], [1.628, 7.661, 5.553], [5.663, 6.78, 14.221], [4.848, 3.987, 11.516], [0.986, 2.712, 8.381], [5.941, 8.342, 8.881], [6.418, 5.698, 6.28], [5.719, 9.681, 7.952], [2.66, 0.123, 11.057], [1.061, 8.752, 11.994], [4.353, 1.982, 7.959], [0.433, 1.247, 5.897], [5.031, 0.62, 5.85], [8.786, 10.09, 6.287], [10.223, 9.595, 11.617], [5.343, 8.469, 10.364], [3.73, 8.709, 12.307], [1.553, 7.498, 8.791], [9.752, 8.802, 6.024], [9.444, 0.815, 5.435], [1.853, 4.984, 5.458], [1.992, 4.194, 12.304], [10.396, 5.109, 10.069], [5.304, 8.457, 11.978], [1.978, 2.569, 12.09], [1.622, 4.516, 13.836], [5.71, 0.47, 16.02], [4.128, 3.098, 10.327], [0.121, 3.906, 9.028], [8.699, 10.322, 7.902], [7.557, 8.255, 9.051], [6.141, 4.845, 10.88], [3.533, 4.764, 12.087], [0.33, 6.557, 9.425], [0.174, 0.679, 11.637], [2.088, 3.343, 7.392], [0.898, 4.886, 11.333], [8.386, 9.66, 9.35], [5.053, 2.944, 9.049], [6.612, 2.72, 9.727], [4.334, 7.392, 15.058], [5.295, 6.881, 6.423], [3.804, 2.048, 18.493], [8.105, 0.885, 22.778], [7.776, 9.635, 20.964], [0.455, 6.147, 18.392], [5.656, 2.538, 18.662], [1.204, 7.867, 19.148], [10.545, 0.89, 22.727], [5.248, 9.641, 20.768], [1.723, 8.219, 14.919], [5.406, 6.24, 18.701], [1.414, 4.385, 21.253], [2.854, 4.384, 22.78], [5.295, 7.889, 22.726], [9.25, 6.135, 22.353], [4.403, 10.137, 16.544], [8.104, 4.385, 22.782], [2.527, 2.635, 20.966], [0.536, 4.027, 15.393], [10.1, 2.328, 18.665], [6.576, 0.851, 19.151], [7.953, 9.292, 14.231], [5.859, 1.947, 16.721], [2.854, 0.884, 22.779], [1.247, 9.473, 16.855], [9.948, 2.587, 14.415], [1.135, 0.962, 19.134], [7.777, 2.636, 20.966], [3.999, 6.134, 22.354], [4.0, 9.633, 22.353], [6.664, 4.386, 21.255], [9.754, 9.045, 15.264], [2.582, 3.36, 17.815], [10.727, 9.662, 18.714], [2.526, 9.635, 20.965], [6.09, 5.635, 16.892], [6.487, 7.944, 19.037], [3.627, 3.531, 15.946], [1.159, 4.274, 19.103], [0.772, 2.711, 16.99], [6.449, 4.433, 19.132], [1.819, 5.21, 16.713], [8.454, 3.058, 17.831], [8.025, 4.758, 17.014], [1.413, 0.885, 21.254], [9.25, 2.635, 22.355], [10.545, 4.39, 22.724], [10.499, 2.642, 20.769], [9.117, 8.587, 18.335], [8.105, 7.885, 22.779], [1.414, 7.885, 21.251], [9.25, 9.635, 22.354], [2.854, 7.883, 22.778], [10.498, 9.644, 20.768], [10.498, 6.144, 20.768], [7.522, 9.655, 18.388], [9.064, 9.198, 12.657], [9.18, 0.563, 18.517], [3.29, 8.613, 16.282], [2.527, 6.133, 20.965], [3.954, 5.492, 16.205], [6.664, 7.885, 21.254], [3.855, 7.236, 17.561], [6.663, 0.884, 21.253], [5.514, 0.844, 14.476], [7.777, 6.134, 20.967], [10.545, 7.89, 22.724], [9.441, 5.012, 15.686], [3.999, 2.634, 22.355], [5.249, 2.641, 20.771], [5.294, 4.389, 22.726], [5.295, 0.886, 22.726], [5.248, 6.144, 20.77], [8.151, 0.826, 14.131], [5.379, 2.988, 14.684], [3.98, 4.79, 18.21], [6.782, 1.11, 11.936], [7.006, 9.989, 16.405], [9.086, 5.708, 18.302], [8.235, 2.592, 12.514], [7.548, 3.176, 14.885], [8.508, 2.348, 13.994], [10.725, 7.224, 16.654], [0.518, 8.452, 15.838], [5.416, 2.866, 12.541]]}, "run_times": ["melt and quench of 2 cells with the learned potential PET-MAD, 64 runs (156 atoms): 1,892 to 5,159 s each on 4 vCPUs (AMD EPYC, Intel Xeon).", "r²SCAN relaxation in VASP, 128 runs (156 atoms): 728 to 9,802 s each on 16 vCPUs (AMD EPYC, Intel Xeon).", "HSE06 single point in VASP, 4 runs (156 atoms): 1,035 to 1,265 s each on 16 vCPUs (AMD EPYC, Intel Xeon)."]}